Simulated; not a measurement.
{"formula": "Ru2CrSi", "space_group": "Fm-3m", "property": "magnetic ordering temperature, exchange couplings and magnons", "method": {"name": "r²SCAN linear response, with a classical Monte Carlo", "program": "The DFT code and UppASD 6.0.2", "known_error": "On insulators it came within a fifth of the measured ordering temperature for 10 of 16 in our first test, but within a quarter for only 3 of 11 in a second, where it gave 0.5 to 5 times the measured one."}, "notes": ["These values belong to the calculated collinear order, which may well not be the real one, and another order would have others.", "The spins are turned slightly, with all the electrons free to relax, and the energy is mapped on E = −Σ J e·e over pairs of unit vectors, so a positive J favours parallel spins.", "The response is on a k-mesh of 147 points, with 172 empty bands and a smearing of 0.05 eV.", "The model leaves out anisotropy, which can hold a collinear order against a small gain.", "The Curie–Weiss temperature is much rougher than an ordering temperature, and can have the wrong sign where couplings compete.", "A coupling's neighbours are the number of such pairs that an atom of its first site has, on average.", "With the same couplings, quantum spins S would have mean-field and Curie–Weiss temperatures (S + 1)/S times as large as these classical ones.", "For Cr, Mn, Fe and Ni, r²SCAN's couplings are about 1.1 to 1.7 times too strong (judging by Alaei et al., arXiv:2504.15764). Classical spins order too low, which partly hides that in the temperature.", "The remaining notes are on the crystal's structure and ground state.", "In an intermetallic compound, boride, carbide or silicide of a transition metal, the gap in r²SCAN can be too wide as well as too narrow.", "r²SCAN can choose the wrong magnetic order, or give one to a crystal that really has none."], "caution": "Some of these results are doubtful; see the notes after them.", "values": {"neel_temperature_K": null, "mean_field_temperature_K": null, "curie_weiss_temperature_K": -437, "model_keeps_the_order": false, "magnon_bandwidth_meV": null, "mean_spins_with_what_they_induce_μB": {"Cr": 2.06}, "chief_couplings": [{"pair": "Cr–Cr", "distance_Å": 4.16, "neighbours": 12, "spins": "67% opposed", "J_meV": -6.75}, {"pair": "Cr–Cr", "distance_Å": 5.88, "neighbours": 6, "spins": "33% opposed", "J_meV": -3.53}, {"pair": "Cr–Cr", "distance_Å": 7.2, "neighbours": 24, "spins": "33% opposed", "J_meV": {"from": -0.31, "to": -0.19}}, {"pair": "Cr–Cr", "distance_Å": 8.31, "neighbours": 4, "spins": "parallel", "J_meV": -0.36}, {"pair": "Cr–Cr", "distance_Å": 8.31, "neighbours": 8, "spins": "opposed", "J_meV": -0.27}]}, "structure": {"cell": {"a": 5.879}, "sites": [["Ru", "8c", 0.25, 0.25, 0.25], ["Cr", "4a", 0, 0, 0], ["Si", "4b", 0.5, 0.5, 0.5]], "relaxed_in": "r²SCAN", "starting_structure": "a calculated one from the Materials Project"}, "ground_state": {"method": "r²SCAN", "program": "dft", "energy_above_hull_meV_per_atom": 0, "magnetic_order": "antiferromagnetic"}, "notes_on_the_results": {"notes": ["In this calculation it is an insulator, with a gap of 0.32 eV. That is judged on a k-mesh, between whose points so narrow a gap may close.", "All of one atom's couplings add up to: Cr +26.6 meV. In such a sum each counts as positive where it favours this order. The model fades them out between 7 and 14 Å, and each sum is of the faded ones, though the chief couplings are given whole. Pairs that the crystal's symmetry relates have different couplings in this order, which no Heisenberg model on a rigid lattice would give. The couplings are therefore averaged for all but the magnons, and then add up to: Cr +19.5 meV. In the model, parallel spins lie 66 meV per spin above this order, with the structure held.", "Cooled in UppASD, the model ends in a spiral or canted state, 0.06 meV per spin below this order. That gain is 0.6% of the cooled state's energy. In that state the Cr–Cr pairs at 4.16 Å that are opposed in this order have a mean cosine of +0.06, and the Cr–Cr pairs at 4.16 Å that are parallel in this order have a mean cosine of −0.86.", "In a classical Monte Carlo (UppASD) the cooled state orders at 12 K, against 76 K in mean field. Since that state isn't the collinear order that was calculated, neither of its temperatures is given as a value. Couplings from small turns may not hold so far from the calculated order, so they suggest only that turning some spins would lower it. Many other orders have almost the same energy, and the order in which the simulated sample began may only be frozen in, so the Monte Carlo's figure is an upper bound.", "In our tests this response put near neighbours' couplings up to about 4 meV too far in favour of the order that it started from. With couplings as weak as these, that can decide whether the order is stable, and raise its temperature and its magnons' energies and speeds."]}, "run_times": {"this_property": ["r²SCAN single point (16 atoms, 75 k-points, spin-polarised, light settings): 11 s on 4 vCPUs (AMD EPYC).", "r²SCAN single point with exchange couplings (16 atoms, 147 k-points, spin-polarised): 3.0 min on 16 vCPUs (AMD EPYC).", "UppASD, classical Heisenberg Monte Carlo temperature scan with the model's ground state and spin waves (4 spins and 448 couplings per cell, supercells of some thousands of spins): 24 s on 16 vCPUs (Intel Xeon).", "Together these used 54 vCPU-minutes."]}}